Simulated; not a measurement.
{"formula": "MgRh2Sn2", "space_group": "P4/mbm", "property": "electric field gradients and quadrupole couplings", "method": {"name": "r²SCAN", "program": "dft", "known_error": "In our tests on 74 crystals, 83 quadrupole couplings of various elements lay typically 10% from the measured ones, and within 25% four times in five, though small ones can be far off."}, "notes": ["The gradients are for atoms at rest. Vzz is the tensor's principal value of largest size. A coupling is the size of eQVzz/h, for the isotope's tabulated quadrupole moment Q (Stone, IAEA, INDC(NDS)-0833, 2021).", "Spin–orbit coupling is left out, which can move the gradients at and beside Sn. In our tests it moved some heavy elements' by next to nothing, and Bi's in Bi₂Se₃ by over half."], "caution": "Some of these results are doubtful; see the notes after them.", "structure": {"cell": {"a": 7.231, "c": 3.44}, "sites": [["Mg", "2a", 0, 0, 0], ["Rh", "4g", 0.1445, 0.6445, 0], ["Sn", "4h", 0.3467, 0.8467, 0.5]], "relaxed_in": "r²SCAN", "starting_structure": "a calculated one from the Alexandria database"}, "values": {"sites": {"Mg": {"Vzz_1e21_V_per_m2": 3.15, "asymmetry": 0.0, "Vzz_axis": "along c", "isotope": "25Mg", "quadrupole_coupling_size_MHz": 15.2, "highest_NQR_line_MHz": 4.55}, "Rh": {"Vzz_1e21_V_per_m2": -3.73, "asymmetry": 0.07}, "Sn": {"Vzz_1e21_V_per_m2": 6.81, "asymmetry": 0.62}}}, "ground_state": {"method": "r²SCAN", "program": "dft", "energy_above_hull_meV_per_atom": 93, "magnetic_order": "none"}, "notes_on_the_results": {"notes": ["At Rh and Sn, a coarser mesh of k-points may change the gradient by up to a quarter, or by 0.04 × 10²¹ V/m² where it is small."]}, "run_times": {"this_property": ["r²SCAN single point with electric field gradients, 2 runs (10 atoms): 9 s (1,078 k-points) and 15 s (2,160 k-points) on 16 vCPUs (Intel Xeon)."]}}